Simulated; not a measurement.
{"formula": "Ba2MgGa2P4", "space_group": "C2/m", "property": "point defect", "of": {"defect": "Ga vacancy"}, "method": {"name": "HSE06 supercell at one k-point, with the atoms held where r²SCAN left them after a search in PBEsol, and corrected for its size", "program": "VASP 6.6.1, with our DFT code for the band gap and the permittivities, and pydefect 0.10.1 for the correction"}, "notes": ["Charges from +1 to −3 were calculated, in a supercell of 54 atoms whose images lie 10.6 Å apart. There, at one mean-value k-point, away from Γ, VASP relaxed 28 defect structures with PBEsol, and then, with r²SCAN, the best at each charge that the defect held. A relaxation stops, often at its first step in the second functional, once it is predicted to gain under 4 meV more in the first or 8 meV in the second, and that gain is counted. One that runs out of steps may have up to 50 meV left. The size correction (after Kumagai and Oba) uses a static permittivity of 18 to 36 by axis."], "caution": "Some of these results are doubtful; see the notes after them.", "structure": {"cell": {"a": 15.57, "b": 3.944, "c": 7.37, "beta": 108.85}, "sites": [["Ba", "4i", 0.1223, 0, 0.5443], ["Mg", "2a", 0, 0, 0], ["Ga", "4i", 0.3335, 0, 0.0152], ["P", "4i", 0.214, 0, 0.1839], ["P", "4i", 0.4794, 0, 0.2307]], "relaxed_in": "r²SCAN", "starting_structure": "a calculated one from the Alexandria database"}, "values": {"host_band_gap_eV": 0.91, "stable_charges": [1, -1, -3], "further_charges_may_be_stable": true, "transition_levels": [{"charges": "+1/-1", "above_valence_band_eV": null, "below_conduction_band_eV": null}, {"charges": "-1/-3", "above_valence_band_eV": null, "below_conduction_band_eV": null}]}, "ground_state": {"method": "r²SCAN", "program": "our DFT code", "energy_above_hull_meV_per_atom": 72, "magnetic_order": "none"}, "notes_on_the_results": {"notes": ["VASP then ran HSE06 on three of the defect's structures and on the perfect cell, with the atoms held. Those are the states that were stable in r²SCAN or might become so, and the hybrid hasn't tested any other charge. The valence-band top is the perfect cell's highest level, moved by r²SCAN's step from its k-point to the true top, and the gap of 0.9 eV is HSE06's by our DFT code.", "A hybrid can put a charge's structures and spins in another order than r²SCAN does, and tends to favour bonds between anions. So any other one that r²SCAN had relaxed was to be repeated too, if by r²SCAN's differences of energy it would come within 0.2 eV of being stable in HSE06, or within 0.8 eV where it has more such bonds than r²SCAN's choice. None came so near.", "As the Fermi level rises through the gap, the defect's charge goes from +1 to −1, then −3.", "At a charge of −3, its 4 nearest P (at first 2.31 to 2.55 Å away) move by up to 0.3 Å outwards. At a charge of −1, its 4 nearest P (at first 2.31 to 2.55 Å away) move by up to 0.3 Å outwards, and two P have formed a bond of 2.33 Å. At a charge of +1, its 4 nearest P (at first 2.31 to 2.55 Å away) move by up to 0.4 Å outwards and 0.7 Å inwards, and 4 atoms have between them formed 2 P–P bonds of 2.27 to 2.34 Å.", "At a charge of −1 at least one starting structure didn't settle, or rearranged the whole cell, and is left out. At a charge of −1 or above, the vacancy's holes can bond the anions around it in many ways. So further starting structures brought those anions together, or moved one towards the empty site. The most promising new structures, if any, were also relaxed in r²SCAN, and count where it finds them clearly lower. A still lower one isn't ruled out. That near the conduction-band bottom, and at so high a charge, (−1/−3) may not lie in the gap at all, given the error of the correction for the cell's size.", "Separate calculations, on this crystal or similar ones, suggest that, at a charge of −3, the vacancy may have a lower structure than this search found, in which an atom of another element has left its own site for the empty one. So the values that this is estimated to change most aren't given, and others may be off by some tenths of an eV. The other values and notes are for the structures that were found, which may persist behind a barrier that wasn't calculated.", "At one or more charges, the potentials at the distant atoms, on which the correction for the supercell's size is aligned, disagree among themselves. So that correction is unusually uncertain there, and the values that it's likeliest to spoil aren't given.", "The remaining notes are on the crystal's structure and ground state.", "At its size, the gap in r²SCAN is typically 20 to 40% too narrow, by our tests, and can be under half the real one."], "on_the_method": {"known_error": "This sort of defect wasn't checked systematically, but donors' levels deeper than 0.1 eV were 0.3 eV from measured ones on average, and anion vacancies' 0.5 eV."}}, "run_times": {"this_property": ["Our DFT code, r²SCAN single point (9 atoms, 48 k-points): 11 s on 4 vCPUs (AMD EPYC).", "Our DFT code, HSE06 single point with band energies (9 atoms, 80 k-points, bands at 5 k-points): 2.4 min on 16 vCPUs (AMD EPYC).", "Our DFT code, r²SCAN single point with band energies (9 atoms, 96 k-points, bands at 4 k-points): 13 s on 4 vCPUs (AMD EPYC).", "Our DFT code, r²SCAN DFPT Γ-point phonons, permittivity and Born charges with their ground state (9 atoms, 135 k-points, 450-point k-mesh for the density and further k-points of its own for the field's response): 72 s on 16 vCPUs (AMD EPYC).", "pydefect, finite-size charge corrections, 32 runs: 2 to 3 s each on 4 vCPUs, summing to 66 s.", "Its runs, timed or not, include those on the perfect crystal, and the semilocal search for the defect's structures."]}}